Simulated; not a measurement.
{"formula": "GeSe2", "space_group": "I-42d", "property": "a dopant's or impurity's charge states, levels and formation energy", "of": {"defect": "I on Se's site"}, "series": ["Guests on Se's site in GeSe2 (I-42d)", "I on Se's site in different crystals"], "results": {"r²SCAN+rVV10": {"method": {"name": "r²SCAN+rVV10 supercell at one k-point, searched from several starting structures in PBEsol, corrected for its size, and set against HSE06's band edges, with the energies of the states that are stable or nearly so from a larger supercell of 96 atoms", "program": "VASP 6.6.1 for the supercells and the alignment of the band edges, and our DFT code for the host's permittivities, gap in HSE06 and competing phases, with our own scripts for the search, the relaxations and the size correction", "known_error": "As it's run here, 16 levels of single donors were 0.12 eV from measured ones on average, or 39% of their mean depth. It gave no value for 4 more, which may be the harder ones. The tests of the method as it's run here weren't blind: the calculation, and our rules for which values count, were refined after results on those cases had been seen, though nothing was fitted to them. With earlier builds and no larger supercell, a blind test missed our pass mark on 20 donors, whose depths were 0.15 eV from measured ones on average (75% of the mean depth). Formation energies were checked only for 8 interstitial 3d metals in Si, and were 0.43 eV (16%) from measured ones on average, and mostly too low.", "formation_energies": "They are VASP's, all lowered by 0.01 eV, which is our DFT code's difference from it on single points at a charge of +1, each with its own elements. That is because VASP's PAW files here are lighter."}, "values": {"host_band_gap_in_HSE06_eV": 2.38, "stable_charges": [1, -1], "further_charges_may_be_stable": true, "transition_levels": [{"charges": "+1/-1", "above_valence_band_eV": 1.4, "below_conduction_band_eV": 0.98}], "formation_energy_with_fermi_level_at_valence_band_top_eV": {"+1": 0.46, "0": 1.95, "-1": 3.25, "-2": 5.75, "-3": 8.0}, "formation_energy_with_fermi_level_in_mid_gap_eV": 1.65, "growth_for_these_energies": {"favours_the_defect": "most", "chemical_potentials_from_elements_at_0_K_eV": {"I": -1.06, "Se": -0.42}, "in_equilibrium_with": ["I₂ gas at 1000 K and 1 bar", "solid GeSe from Alexandria"]}}, "bader_charges": {"method": "Bader's partition of r²SCAN+rVV10's density in our DFT code, on VASP's structures and spins, in units of e. They are usually much smaller than formal charges.", "by_the_cell's_charge": {"+1": {"guest": -0.16, "atom_that_it_replaces": -0.5, "nearest_neighbours": [{"element": "Ge", "count": 2, "mean_charge": 0.97, "in_the_perfect_crystal": 1.01}]}, "−1": {"guest": -0.24, "atom_that_it_replaces": -0.5, "nearest_neighbours": [{"element": "Ge", "count": 1, "mean_charge": 0.96, "in_the_perfect_crystal": 1.01}]}}}, "second_code": {"method": "Our DFT code repeated the stable states in r²SCAN+rVV10 as single points on VASP's structures and spins, with its own PAW files and its own energies of the elements. It then searched each for a lower electronic state, with the spin free and the atoms held. The structures, the band edges, any change in a larger supercell and any hydrogen-like estimate are taken from the first calculation, so those aren't checked.", "levels_above_valence_band": {"(+1/−1)": {"VASP_eV": 1.4, "dft_eV": 1.4, "difference_as_percent_of_the_gap": 0.1}}, "formation_energy_from_the_elements_in_mid_gap": {"VASP_eV": 1.02, "dft_eV": 1.01, "difference_as_percent": -1.4}, "search_by_charge": {"+1": "It found no state more than 0.05 eV lower.", "−1": "It found no state more than 0.05 eV lower."}}, "g0w0": {"method": "Our DFT code ran G₀W₀ from r²SCAN, without spin–orbit coupling, on the host's own cell, with a k-mesh of 4×4×4, and on the defect's closed shells, with the supercell's 48 sites and one k-point. A closed shell's quasiparticle gives the level with the atoms held, and our own code corrects that for the cell's size, taking its charge as a point. VASP's energy of the relaxation that follows is added where an electron leaves, and subtracted where one arrives. A level that takes several electrons at once is the mean of its steps. These levels weren't converged in the cell's size or checked against measurements, and a d or f level can depend strongly on the functional from which G₀W₀ starts.", "host's_gap_eV": 2.7, "levels": {"(+1/−1)": {"r²SCAN+rVV10's_level_as_percent_of_HSE06's_gap": 59, "G₀W₀'s_level_above_its_valence_band_eV": 1.61, "as_percent_of_its_gap": 60, "steps": [{"from_charge": 1, "to_charge": 0, "G₀W₀'s_level_with_the_atoms_held_eV": 2.31, "r²SCAN+rVV10's_relaxation_energy_eV": 0.52, "change_in_a_larger_supercell_eV": -0.03}, {"from_charge": -1, "to_charge": 0, "G₀W₀'s_level_with_the_atoms_held_eV": 1.05, "r²SCAN+rVV10's_relaxation_energy_eV": 0.39, "change_in_a_larger_supercell_eV": 0.02}]}}}}, "HSE06": {"method": {"name": "HSE06 supercell at one k-point, with the atoms relaxed from where r²SCAN+rVV10 left them after a search in PBEsol, and corrected for its size, with r²SCAN+rVV10's changes of energy in a larger supercell of 96 atoms", "program": "Our DFT code, after the semilocal runs in VASP 6.6.1, with our own scripts for the search, the relaxations and the size correction", "known_error": "As it's run here, 19 levels of single donors were 0.10 eV from measured ones on average, or 32% of their mean depth. It gave no value for 1 more, which may be the harder ones. The tests of the method as it's run here weren't blind: the calculation, and our rules for which values count, were refined after results on those cases had been seen, though nothing was fitted to them. With an earlier build of VASP, no larger supercell and the atoms held, a blind test missed our pass mark on 20 donors, whose depths were 0.13 eV from measured ones on average (59% of the mean depth)."}, "values": {"host_band_gap_eV": 2.45, "stable_charges": [1, -1], "transition_levels": [{"charges": "+1/-1", "above_valence_band_eV": 1.47, "below_conduction_band_eV": 0.97}]}}, "DD-RSH-CAM": {"method": {"name": "DD-RSH-CAM supercell at one k-point, with the atoms relaxed from where r²SCAN+rVV10 left them after a search in PBEsol, and corrected for its size, with r²SCAN+rVV10's changes of energy in a larger supercell of 96 atoms", "program": "Our DFT code, after the semilocal runs in VASP 6.6.1, with our own scripts for the search, the relaxations and the size correction", "known_error": "As it's run here, 20 levels of single donors were 0.15 eV from measured ones on average, or 50% of their mean depth, and mostly too deep. The tests of the method as it's run here weren't blind: the calculation, and our rules for which values count, were refined after results on those cases had been seen, though nothing was fitted to them. With an earlier build of VASP, no larger supercell and the atoms held, a blind test missed our pass mark on 17 donors, whose depths were 0.19 eV from measured ones on average (79% of the mean depth)."}, "values": {"host_band_gap_eV": 2.85, "stable_charges": [1, -1, -3], "transition_levels": [{"charges": "+1/-1", "above_valence_band_eV": 1.72, "below_conduction_band_eV": 1.13}, {"charges": "-1/-3", "above_valence_band_eV": 2.81, "below_conduction_band_eV": 0.04}]}}}, "formation_energy_from_the_elements_in_mid_gap": {"about": "The guest comes from its element at 0 K, and any atom that it replaces returns to its own, so no compound limits their chemical potentials. The Fermi level is in the middle of HSE06's gap, and each method has its own lowest charge there. The elements have r²SCAN's structures and magnetic orders in each method, but for weak moments and moves worth under 0.05 eV, and any change that r²SCAN found in a larger supercell is added in each. Unless it's noted otherwise, the r²SCAN and rev-vdW-DF2 values are VASP's, shifted by our DFT code's difference from it on single points in r²SCAN. The HSE06 value comes from the same code and supercells as its levels, with no dispersion forces. The rev-vdW-DF2 value comes from single points in VASP on r²SCAN's structures and spins, at each charge within 0.5 eV of the lowest in r²SCAN. HSE06's and rev-vdW-DF2's formation energies haven't been checked against measurements.", "r²SCAN+rVV10": {"program": "VASP, shifted towards our DFT code", "charge": 1, "energy_eV": 1.01}, "HSE06": {"program": "our DFT code", "charge": 1, "energy_eV": 1.07, "by_charge_with_fermi_level_at_valence_band_top_eV": {"+1": -0.15, "−1": 2.79}}, "rev-vdW-DF2": {"program": "VASP, shifted towards our DFT code", "charge": 1, "energy_eV": 0.79}, "agreement": {"on_the_sign": "they agree", "spread_eV": 0.28, "spread_as_percent_of_the_mean_size": 29}}, "explaining_quantities": {"about": "These are for the first supercell, and the charges that came out stable, except those whose energy is only an estimate. Each functional relaxes from the last one's structure, and stops once it's predicted to gain under 8 meV more (16 in r²SCAN, after its first step), so distances may be a few hundredths of an Å off its own minimum, or still the last one's. One k-point can split bonds that should be equal, by as much as 6% for a soft centre in a narrow gap, and so a splitting of that size doesn't show a real distortion. A guest's move off its site may be false too. Orbitals are Kohn–Sham ones at the supercell's one k-point, which misses the band edges, and count from that functional's own valence-band top with no correction for the cell's charge, so they aren't transition levels. The nearest atoms needn't all be bonded.", "host_band_edges_on_r²SCAN+rVV10's_structure_with_the_mean_potentials_aligned": {"r²SCAN+rVV10": {"valence_band_top_eV": 0.0, "conduction_band_bottom_eV": 1.8}, "HSE06": {"valence_band_top_eV": -0.28, "conduction_band_bottom_eV": 2.09}}, "host_static_permittivity_in_r²SCAN_principal_values": [9.4, 9.4, 10.5], "r²SCAN+rVV10": {"moments_and_shares": "within VASP's atomic spheres", "nearest_atoms_of_the_replaced_atom_Å": {"Ge": [2.37, 2.37]}, "by_charge": {"+1": {"no_atom_moved_in_this_functional": true, "nearest_atoms_Å": {"Ge": [2.68, 2.68]}, "guest_off_its_site_Å": 0.06, "largest_move_of_a_host_atom_Å": 0.29, "the_cell's_moment_μB": 0, "highest_filled_orbital": {"eV": -0.16, "percent_on_the_guest": 2}, "lowest_empty_orbital": {"eV": 1.79, "percent_on_the_guest": 12}}, "-1": {"nearest_atoms_Å": {"Ge": [2.52], "Se": [3.45]}, "guest_off_its_site_Å": 0.15, "largest_move_of_a_host_atom_Å": 1.78, "the_cell's_moment_μB": 0, "highest_filled_orbital": {"eV": 0.61, "percent_on_the_guest": 0}, "lowest_empty_orbital": {"eV": 2.05, "percent_on_the_guest": 4}}}}, "HSE06": {"moments_and_shares": "Hirshfeld's and Voronoi's, in our DFT code", "nearest_atoms_of_the_replaced_atom_Å": {"Ge": [2.36, 2.36]}, "by_charge": {"+1": {"nearest_atoms_Å": {"Ge": [2.67, 2.67]}, "guest_off_its_site_Å": 0.05, "largest_move_of_a_host_atom_Å": 0.3, "the_cell's_moment_μB": 0, "highest_filled_orbital": {"eV": -0.19, "percent_on_the_guest": 2}, "lowest_empty_orbital": {"eV": 2.43, "percent_on_the_guest": 13}}, "-1": {"nearest_atoms_Å": {"Ge": [2.5], "Se": [3.46]}, "guest_off_its_site_Å": 0.16, "largest_move_of_a_host_atom_Å": 1.77, "the_cell's_moment_μB": 0, "highest_filled_orbital": {"eV": 0.74, "percent_on_the_guest": 0}, "lowest_empty_orbital": {"eV": 2.71, "percent_on_the_guest": 3}}}}, "DD-RSH-CAM": {"moments_and_shares": "Hirshfeld's and Voronoi's, in our DFT code", "nearest_atoms_of_the_replaced_atom_Å": {"Ge": [2.36, 2.36]}, "by_charge": {"+1": {"nearest_atoms_Å": {"Ge": [2.66, 2.67]}, "guest_off_its_site_Å": 0.05, "largest_move_of_a_host_atom_Å": 0.29, "the_cell's_moment_μB": 0, "highest_filled_orbital": {"eV": -0.19, "percent_on_the_guest": 2}, "lowest_empty_orbital": {"eV": 2.85, "percent_on_the_guest": 13}}, "-1": {"nearest_atoms_Å": {"Ge": [2.5], "Se": [3.46]}, "guest_off_its_site_Å": 0.17, "largest_move_of_a_host_atom_Å": 1.77, "the_cell's_moment_μB": 0, "highest_filled_orbital": {"eV": 0.81, "percent_on_the_guest": 0}, "lowest_empty_orbital": {"eV": 3.14, "percent_on_the_guest": 4}}, "-3": {"nearest_atoms_Å": {"Ge": [2.99, 3.08, 3.65], "Se": [3.19, 3.44, 3.49, 3.51]}, "guest_off_its_site_Å": 1.24, "largest_move_of_a_host_atom_Å": 0.62, "the_cell's_moment_μB": 0, "highest_filled_orbital": {"eV": 1.05, "percent_on_the_guest": 11}, "lowest_empty_orbital": {"eV": 3.12, "percent_on_the_guest": 1}}}}}, "structure": {"host": {"relaxed_in": "r²SCAN+rVV10", "relaxed_by": "our DFT code", "cell": {"a": 5.793, "c": 9.642}, "sites": [["Ge", "4a", 0, 0, 0], ["Se", "8d", 0.2477, 0.25, 0.125]], "starting_structure": "a calculated one from the Materials Project"}, "defect_in_r²SCAN+rVV10": {"supercell_vectors_Å": [[-11.586, 0.0, 0.0], [0.0, -11.586, 0.0], [-5.793, -5.793, 9.642]], "the_16_nearest_atoms_from_the_guest_by_charge_Å": {"+1": [["Ge", -1.59, -1.64, -1.4], ["Ge", -1.6, 1.67, 1.36], ["Se", 2.86, 0.03, 2.42], ["Se", 2.86, 0.0, -2.45], ["Se", -0.08, -2.9, 2.43], ["Se", -2.91, 0.05, 2.44], ["Se", -2.9, -0.02, -2.49], ["Se", -0.09, 2.93, -2.46], ["Se", 0.04, -2.96, -2.45], ["Se", 0.03, 2.98, 2.43], ["Se", 2.86, -2.9, -0.02], ["Se", 2.86, 2.91, -0.01], ["Se", -2.96, -2.91, 0.01], ["Ge", 1.41, 1.45, 3.64], ["Se", -2.96, 2.94, -0.06], ["Ge", 1.42, -1.43, -3.66]], "-1": [["Ge", -1.39, 1.6, 1.36], ["Se", 0.54, -2.86, -1.84], ["Se", -2.63, -0.5, -2.27], ["Se", 0.07, 2.96, -2.26], ["Se", -2.79, 0.08, 2.54], ["Se", 3.02, -0.06, 2.41], ["Se", 0.13, -2.96, 2.48], ["Se", 0.12, 2.95, 2.57], ["Se", -2.83, -2.73, 0.46], ["Se", 3.21, -0.01, -2.34], ["Ge", 1.6, -1.48, -3.36], ["Ge", -2.0, -2.92, -1.89], ["Se", -2.87, 2.97, 0.11], ["Ge", 1.57, 1.38, 3.61], ["Se", 3.07, 2.86, 0.09], ["Se", 3.18, -2.88, 0.14]]}}}, "notes": {"on all the methods": ["Charges from +1 to −3 were calculated, in a supercell of 48 atoms whose images lie 11.6 Å apart. There, at one mean-value k-point, away from Γ, VASP relaxed 71 defect structures with PBEsol, and then, with r²SCAN+rVV10, the best at each charge that the defect held. A relaxation stops, often at its first step in the second functional, once it is predicted to gain under 4 meV more in the first or 8 meV in the second (16 after its first step), and that gain is counted. One that runs out of steps may have up to 50 meV left. The size correction (after Kumagai and Oba) uses a static permittivity of 9.4 to 10.5 by axis. Of the structures in PBEsol, 44 began from random distortions, at charges of +1, 0, −1, −2 and −3, and two of these came to no usable end. Where PBEsol left other forms near the best there, the lowest few were relaxed in r²SCAN+rVV10 too. Last, six in PBEsol began from the best structure of a nearby charge. That stage, with its finds carried to nearby charges, lowered the first supercell's own state by 0.14 eV at −1. Since the first supercell's size can decide between close structures, two more of them, at a charge of −3, were relaxed in r²SCAN+rVV10 in a larger one too. No clearly lower state came of that.", "Only the nearest neighbours are listed, so longer bonds may be left out.", "Every value leaves out spin–orbit coupling, which in r²SCAN+rVV10 narrows the host's gap by 0.06 eV (4%).", "The host was relaxed with its symmetry kept. On a coarser k-mesh that both codes took, VASP's gap with the supercell's PAW files differs from our DFT code's in HSE06 by +0.000 eV (+0.0%), and in DD-RSH-CAM by −0.019 eV (−0.7%).", "DD-RSH-CAM's share of exact exchange comes from the electronic permittivity in r²SCAN, and wasn't made self-consistent. Fitted to the screening in the random-phase approximation on r²SCAN's bands, its inverse range is 1.19 Å⁻¹.", "The search can still miss a lower structure. In 91 settled defects of a random sample, twelve further random starting structures at each charge that they held lowered the least energy at some Fermi level by over 0.1 eV in 11, in r²SCAN's first supercell. The median of those falls was 0.4 eV (17% of the gap), and the largest 1.9 eV. Counting unstable charges too, 27 of 424 states fell by over 0.1 eV. This record's values include no such further random structures.", "At a charge of −1, the stage with random starts replaced the search's earlier state, for a gain of under 0.5 eV. That earlier state didn't go on to any larger supercell or hybrid, where it could be the lower. ", "To scale any error here, 0.1 eV is 4.2% of this crystal's gap in HSE06. The tests and other runs of ours that the methods' notes cite mostly used earlier builds of the programs."], "on r²SCAN+rVV10": ["Aligned by the mean electrostatic potential, HSE06's valence-band top lies 0.28 eV below r²SCAN+rVV10's, and its conduction-band bottom 0.29 eV above r²SCAN+rVV10's, whose gap is 1.80 eV with the supercell's settings. Unless it is said below, a deep level stays put while those edges move, so its depth changes by that edge's shift.", "With r²SCAN+rVV10, VASP also relaxed the states that are stable or nearly so in a larger supercell, of 96 atoms whose images lie 15.1 Å apart, and corrected them likewise. That changed their energies by 0.00 eV at +1, −0.03 eV at 0, −0.01 eV at −1, −0.01 eV at −2 and +0.08 eV at −3. The results include those changes, while the structures and the relaxation that follows a capture are the first cell's. Any other charge takes the change of the nearest one that was repeated. Counting from the valence-band top, the first cell alone gave (+1/−1) at 1.40 eV; (−1/−3) at 2.33 eV.", "The level (+1/−1) takes more than one electron at once, but there the charge 0 lies 0.09 eV higher, so near that a negative U isn't shown.", "At a charge of +1, it has 2 Ge at 2.68 Å, where Se had 2 Ge at 2.37 Å. At a charge of −1, it has 1 Ge at 2.52 Å, where Se had 2 Ge at 2.37 Å (of which 1 Ge is now 4.01 Å away), and one Ge atom has moved 1.8 Å away from the defect's site.", "At a charge of −3 it or the atoms near it can rearrange, but the best such structure that was found misses being stable by 0.00 eV where it comes nearest: it has 2 Ge at 2.97 to 3.09 Å and 4 Se at 3.12 to 3.55 Å, where Se had 2 Ge at 2.37 Å, and lies 1.2 Å off the site.", "The atoms then rearrange, by 19.4 amu^½ Å in mass-weighted distance, and give 0.39 eV to phonons, so the emission peaks at 0.92 eV. Of that relaxation, 0.06 eV is the correction for the cell's size, mostly for the ions' polarisation beyond it. The motion and its forces are only those within the cell. An atom moves by 1.5 Å or more, even to the nearest copy of the final structure. Any error in HSE06's gap passes into these energies. That isn't among the levels above, since the state at a charge of 0 misses being stable by 0.09 eV where it comes nearest. In that state, with one unpaired electron and 66% of the atoms' spin on one Ge, one Se and one I, it has 2 Ge at 2.59 to 2.94 Å, where Se had 2 Ge at 2.37 Å, and lies 0.5 Å off the site. One pair of parabolas doesn't describe so long a move, so the phonons' energy, the Huang–Rhys factor and the barrier can't be trusted. In our tests of an earlier version of this method in GaN, emission peaks were 0.15 to 0.9 eV too low, or 4 to 26% of its gap.", "I₂ is taken as no richer than at 1000 K and 1 bar, and all else is at 0 K.", "The chemical potentials rest on energies at 0 K in r²SCAN+rVV10, by our DFT code, of the elements, the host and any competing phases, each relaxed within its symmetry and searched for lower magnetic states in small cells. Those phases were picked from lists of known and predicted crystals by earlier calculations and learned potentials' estimates, so one may have been missed. Unmeasured cells that seem to be only the host with a little of the guest weren't counted."], "on HSE06": ["Our DFT code then relaxed the perfect cell and five of the defect's structures in HSE06, on the same lattice but without dispersion forces. The perfect cell's atoms moved by up to 0.02 Å, which gained 0.05 eV, and the defect's structures were given the same moves beforehand. The valence-band top and the gap of 2.44 eV are HSE06's by our DFT code for the crystal's own cell, whose atoms were relaxed likewise, but on a k-mesh and with its symmetry kept. That widened the gap by 0.07 eV.", "At each structure's end our DFT code searched for a lower electronic state, with the net spin free. The atoms were held in that search, so it can miss a state that is lower only once they have moved. For the states that count it found none more than 0.03 eV lower.", "With r²SCAN+rVV10, VASP also relaxed the states that are stable or nearly so in a larger supercell, of 96 atoms whose images lie 15.1 Å apart, and corrected them likewise. That changed their energies by 0.00 eV at +1, −0.03 eV at 0, −0.01 eV at −1, −0.01 eV at −2 and +0.08 eV at −3. HSE06 wasn't run in that cell, and its energies at those charges are given the same changes. Any other charge takes the change of the nearest one that was repeated.", "As the Fermi level rises through the gap, the defect's charge goes from +1 to −1. (+1/−1) lies 1.47 eV above the valence-band top and 0.97 eV below the conduction-band bottom. It takes more than one electron at once (negative U), and there the charge 0 lies 0.15 eV higher.", "Counting from the valence-band top, the study from r²SCAN+rVV10's energies, in HSE06's gap of 2.38 eV on r²SCAN's structure, has (+1/−1) at 1.40 eV.", "At a charge of +1, it has 2 Ge at 2.67 Å, where Se had 2 Ge at 2.36 Å. At a charge of −1, it has 1 Ge at 2.50 Å, where Se had 2 Ge at 2.36 Å (of which 1 Ge is now 3.98 Å away), and one Ge atom has moved 1.8 Å away from the defect's site.", "At a charge of −3 it can rearrange, but the best such structure that was found misses being stable by 0.22 eV where it comes nearest: it has 2 Ge at 2.99 to 3.08 Å and 4 Se at 3.17 to 3.52 Å, where Se had 2 Ge at 2.36 Å, and lies 1.2 Å off the site.", "The defect's own relaxation in HSE06 gained 0.01 eV at +1, 0.02 eV at 0, 0.02 eV at −1, 0.03 eV at −2 and 0.05 eV at −3.", "The following capture's numbers are only for information, and aren't settled, since one of its two states isn't counted as stable. At a charge of −1 the defect can capture a hole from the valence-band top, which frees 1.32 eV. The atoms then rearrange, by 19.0 amu^½ Å in mass-weighted distance, and give 0.38 eV to phonons, so the emission peaks at 0.94 eV. Of that relaxation, 0.06 eV is the correction for the cell's size, mostly for the ions' polarisation beyond it. The motion and its forces are only those within the cell. An atom moves by 1.5 Å or more, even to the nearest copy of the final structure. By the forces that set off that motion, the phonons' mean energy is 22 meV, and so the Huang–Rhys factor is 18. That makes the band 0.22 eV wide at half its height in the cold, and 0.34 eV at 300 K. The two states' parabolas cross 0.57 eV up, which is the classical barrier to capture without light. Any error in HSE06's gap passes into these energies. This capture is at the level (0/−1), 1.32 eV above the valence-band top and 1.12 eV below the conduction-band bottom. That isn't among the levels above, since the state at a charge of 0 misses being stable by 0.15 eV where it comes nearest. In that state, with one unpaired electron and 62% of the atoms' spin on one Ge, one Se and one I, it has 2 Ge at 2.56 to 2.95 Å, where Se had 2 Ge at 2.36 Å, and lies 0.5 Å off the site.", "HSE06 often makes so wide a gap too narrow, by a few tenths of an eV or, in the widest, by over 2 eV, so levels may lie further from one edge or both than is given, and one just inside the true gap may be missed."], "on DD-RSH-CAM": ["Our DFT code then relaxed the perfect cell and five of the defect's structures in DD-RSH-CAM, on the same lattice but without dispersion forces. The perfect cell's atoms moved by up to 0.02 Å, which gained 0.07 eV, and the defect's structures were given the same moves beforehand. The valence-band top and the gap of 2.85 eV are DD-RSH-CAM's by our DFT code for the crystal's own cell, whose atoms were relaxed likewise, but on a k-mesh and with its symmetry kept. That widened the gap by 0.09 eV. DD-RSH-CAM's share of exact exchange falls from 100% at short range to 14% at long range, which is the inverse of the crystal's electronic permittivity, and is half way between at 0.4 Å.", "At each structure's end our DFT code searched for a lower electronic state, with the net spin free. The atoms were held in that search, so it can miss a state that is lower only once they have moved. For the states that count it found none more than 0.03 eV lower.", "With r²SCAN+rVV10, VASP also relaxed the states that are stable or nearly so in a larger supercell, of 96 atoms whose images lie 15.1 Å apart, and corrected them likewise. That changed their energies by 0.00 eV at +1, −0.03 eV at 0, −0.01 eV at −1, −0.01 eV at −2 and +0.08 eV at −3. DD-RSH-CAM wasn't run in that cell, and its energies at those charges are given the same changes. Any other charge takes the change of the nearest one that was repeated.", "As the Fermi level rises through the gap, the defect's charge goes from +1 to −1, then −3. (+1/−1) lies 1.72 eV above the valence-band top and 1.13 eV below the conduction-band bottom. It takes more than one electron at once (negative U), and there the charge 0 lies 0.15 eV higher. (−1/−3) lies 2.81 eV above the valence-band top and 0.04 eV below the conduction-band bottom. It takes more than one electron at once (negative U), and there the charge −2 lies 0.19 eV higher.", "Counting from the valence-band top, the study from r²SCAN+rVV10's energies, in HSE06's gap of 2.4 eV, has (+1/−1) at 1.40 eV. That puts (+1/−1) 0.98 eV below HSE06's conduction-band bottom.", "At a charge of +1, it has 2 Ge at 2.67 Å, where Se had 2 Ge at 2.36 Å. At a charge of −1, it has 1 Ge at 2.50 Å, where Se had 2 Ge at 2.36 Å (of which 1 Ge is now 3.97 Å away), and one Ge atom has moved 1.8 Å away from the defect's site. At a charge of −3, it has 2 Ge at 2.99 to 3.08 Å and 4 Se at 3.19 to 3.51 Å, where Se had 2 Ge at 2.36 Å, and lies 1.2 Å off the site.", "The defect's own relaxation in DD-RSH-CAM gained 0.01 eV at +1, 0.02 eV at 0, 0.01 eV at −1, 0.03 eV at −2 and 0.05 eV at −3.", "The following capture's numbers are only for information, and aren't settled, since one of its two states isn't counted as stable. At a charge of −1 the defect can capture a hole from the valence-band top, which frees 1.57 eV. The atoms then rearrange, by 19.2 amu^½ Å in mass-weighted distance, and give 0.41 eV to phonons, so the emission peaks at 1.16 eV. Of that relaxation, 0.06 eV is the correction for the cell's size, mostly for the ions' polarisation beyond it. The motion and its forces are only those within the cell. An atom moves by 1.5 Å or more, even to the nearest copy of the final structure. By the forces that set off that motion, the phonons' mean energy is 22 meV, and so the Huang–Rhys factor is 19. That makes the band 0.22 eV wide at half its height in the cold, and 0.35 eV at 300 K. The two states' parabolas cross 0.82 eV up, which is the classical barrier to capture without light. Any error in DD-RSH-CAM's gap passes into these energies. This capture is at the level (0/−1), 1.57 eV above the valence-band top and 1.28 eV below the conduction-band bottom. That isn't among the levels above, since the state at a charge of 0 misses being stable by 0.15 eV where it comes nearest. In that state, with one unpaired electron and 63% of the atoms' spin on one Ge, one Se and one I, it has 2 Ge at 2.56 to 2.95 Å, where Se had 2 Ge at 2.36 Å, and lies 0.5 Å off the site.", "That near the conduction-band bottom, and at so high a charge, (−1/−3) may not lie in the gap at all, given the error of the correction for the cell's size."]}, "run_times": ["HSE06 single point, with a search for lower states, in our DFT code, 2 runs (48 atoms): 146 to 267 s each on 8 vCPUs (AMD EPYC, Intel Xeon).", "HSE06 relaxation, with a search for lower states, in our DFT code, 7 runs (48 atoms): 101 to 923 s each on 8 vCPUs (AMD EPYC, Intel Xeon).", "HSE06 band edges of the host in our DFT code (6 atoms): 10 s on 16 vCPUs (AMD EPYC).", "HSE06 relaxation of the host's own cell in our DFT code (6 atoms): 11 s on 8 vCPUs (AMD EPYC).", "HSE06 band edges of the host in our DFT code (6 atoms): 81 s on 8 vCPUs (Intel Xeon).", "DD-RSH-CAM single point, with a search for lower states, in our DFT code, 2 runs (48 atoms): 196 to 325 s each on 8 vCPUs (AMD EPYC, Intel Xeon).", "DD-RSH-CAM relaxation, with a search for lower states, in our DFT code, 7 runs (48 atoms): 168 to 1,590 s each on 8 vCPUs (AMD EPYC, Intel Xeon).", "DD-RSH-CAM band edges of the host in our DFT code (6 atoms): 13 s on 16 vCPUs (AMD EPYC).", "DD-RSH-CAM relaxation of the host's own cell in our DFT code (6 atoms): 17 s on 8 vCPUs (AMD EPYC).", "DD-RSH-CAM band edges of the host in our DFT code (6 atoms): 32 s on 8 vCPUs (Intel Xeon).", "HSE06 single point of a reference in our DFT code, 2 runs (3 to 4 atoms): 17 s each on 8 vCPUs (AMD EPYC).", "r²SCAN+rVV10 single point, with a search for lower states, in our DFT code, 3 runs (48 atoms): 47 to 111 s each on 8 vCPUs (AMD EPYC, Intel Xeon).", "r²SCAN+rVV10 single point of a reference in our DFT code, 2 runs (3 to 4 atoms): 3 to 4 s each on 8 vCPUs (AMD EPYC).", "G₀W₀ of the host in our DFT code (6 atoms): 13 s on 16 vCPUs (AMD EPYC).", "G₀W₀ of a doped supercell in our DFT code, 2 runs (48 atoms): 58 to 65 s each on 16 vCPUs (AMD EPYC)."]}